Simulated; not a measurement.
{"formula": "CsTlSe4", "space_group": "Cm", "property": "spin–orbit splittings at the band edges", "method": {"name": "r²SCAN with spin–orbit coupling", "program": "dft", "known_error": "In our tests on 11 semiconductors with no atom heavier than tellurium, r²SCAN's split-off energies were typically 5% under the measured ones (in Carrier and Wei, arXiv:cond-mat/0403409), while its gaps are usually too narrow, and its spin splittings have had only one test against measurement (Sakano et al., arXiv:1205.3005)."}, "notes": ["The bands, and so the gap, were made self-consistent with spin–orbit coupling, with no atom moved.", "Coordinates of k are in the reciprocal axes of the conventional cell.", "The remaining notes are on the crystal's structure and ground state.", "The ground state's two gaps alone don't show whether spin–orbit coupling has inverted the bands."], "caution": "Some of these results are doubtful; see the notes after them.", "values": {"r²SCAN_gap_without_the_coupling_eV": 0.22, "r²SCAN_gap_with_the_coupling_eV": 0.14, "valence_top_at": "near k = (1, 0.46, −0.49)", "conduction_bottom_at": "near k = (0, 0.51, 0.49)", "valence_spin_splitting_meV": 150, "conduction_spin_splitting_meV": 110}, "structure": {"cell": {"a": 11.188, "b": 5.312, "c": 8.176, "beta": 129.2}, "sites": [["Cs", "2a", 0, 0, 0], ["Tl", "2a", 0.2089, 0, 0.6556], ["Se", "2a", 0.4234, 0, 0.4206], ["Se", "2a", 0.5874, 0, 0.7896], ["Se", "2a", 0.6545, 0, 0.3856], ["Se", "2a", 0.8511, 0, 0.3322]], "relaxed_in": "r²SCAN+rVV10", "starting_structure": "a calculated one from the Alexandria database"}, "ground_state": {"method": "r²SCAN+rVV10", "program": "dft", "energy_above_hull_meV_per_atom": 68, "magnetic_order": "none"}, "notes_on_the_results": {"notes": ["In so narrow a gap the coupling may have inverted the bands, which this calculation doesn't check.", "Without the coupling, neither edge is a threefold level that lies clear of the other bands, so no split-off energy is given.", "Spins at the valence edge: the band's two branches lie 155 meV apart, with their spins along [3 0 −1]. The edge is a valley away from the k-points at which time reversal makes them meet, so it has no linear coefficient. Of such points the band comes nearest to the edge at the zone-boundary point k = (0, 0, 0.5), 52 meV lower, near which its branches part by 2αk, with α of 0.25 eV Å along [0 1 0] and next to nothing across it.", "Spins at the conduction edge: the band's two branches lie 108 meV apart, with their spins roughly along [1 0 3]. The edge is a valley away from the k-points at which time reversal makes them meet, so it has no linear coefficient. Of such points the band comes nearest to the edge at the zone-boundary point k = (0.5, 0.5, 0), 89 meV higher, near which its branches part by 2αk, with α of 0.85 eV Å roughly along [0 3 1] and next to nothing across it.", "The remaining notes are on the crystal's structure and ground state.", "In r²SCAN+rVV10, a gap as narrow as this crystal's is often half the real one, or less."]}, "run_times": {"this_property": ["r²SCAN single point, 2 runs (6 atoms): 8 s (48 k-points) and 20 s (240 k-points) on 4 vCPUs (Intel Xeon).", "r²SCAN single point with band energies (6 atoms, 144 k-points, bands at 187 k-points): 14 s on 16 vCPUs (Intel Xeon).", "r²SCAN single point with band energies, 2 runs (6 atoms, 144 k-points): 17 s (bands at 15 k-points) and 31 s (bands at 101 k-points) on 4 vCPUs (Intel Xeon).", "r²SCAN+SOC single point with band energies (6 atoms, 75 k-points, with a search for the band edges over many further k-points): 52 s on 16 vCPUs (Intel Xeon).", "Together these used 23 vCPU-minutes."]}}